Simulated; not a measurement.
{"formula": "La2NiGe2", "space_group": "C2/m", "property": "plasma frequency and Fermi velocity", "method": {"name": "r²SCAN", "program": "The DFT code and BoltzTraP2 26.3.1", "known_error": "In our tests on 28 metals, its plasma frequencies missed the measured ones by 13% in the median and were mostly too high, most of all in the magnets Fe and FeSn, at 1.7 and 2.6 times the measured."}, "notes": ["BoltzTraP2 interpolated the bands from 1876 irreducible k-points. The sums over the Fermi surface are at 300 K, without spin–orbit coupling. The plasma frequency is Drude's, unscreened. All electrons are taken to have one mean free path λ, which isn't calculated. Correlations that make electrons heavier are left out.", "These are the figures of the magnetic order that is given, and can change much with that order."], "caution": "The crystal's structure or ground state is in some doubt; see the notes after the results.", "structure": {"cell": {"a": 11.44, "b": 4.278, "c": 10.601, "beta": 117.74}, "sites": [["La", "4i", -0.0071, 0, 0.1578], ["La", "4i", 0.192, 0, 0.6095], ["Ni", "4i", 0.288, 0, 0.1583], ["Ge", "4i", 0.3159, 0, 0.9357], ["Ge", "4i", 0.4959, 0, 0.6231]], "relaxed_in": "r²SCAN", "starting_structure": "a guess, made by putting other elements into a structure that a learned potential had relaxed, and scaling its cell"}, "values": {"plasma_frequency_eV": 2.47, "rms_fermi_velocity_1e5_m_per_s": 2.8, "resistivity_times_mean_free_path_1e-16_ohm_m2": 26.4, "lowest_plasma_frequency_eV": 2.07, "highest_plasma_frequency_eV": 2.9, "resistivity_times_mean_free_path_along_best_axis_1e-16_ohm_m2": 21.5, "resistivity_times_mean_free_path_along_worst_axis_1e-16_ohm_m2": 36.7, "spin_polarisation_of_current_percent": 3}, "ground_state": {"method": "r²SCAN", "program": "dft", "energy_above_hull_meV_per_atom": 54, "magnetic_order": "ferromagnetic", "kind_of_order_is_decided_in_this_method": false}, "notes_on_the_results": {"notes": ["The plasma frequency is 2.90 eV along b, 2.38 at 8° from the normal to the ab plane and 2.07 at 8° from a, with a root mean square of 2.47.", "The resistivity times λ is 21.5 × 10⁻¹⁶ Ω m² along b, 25.2 at 4° from the normal to the ab plane and 36.7 at 4° from a, with a harmonic mean of 26.4.", "The mean plasma frequency is 1.77 eV for the majority spin and 1.72 eV for the minority spin, which add in squares. In these sums the two spins have 0.48 and 0.21 states per eV and atom, with root-mean-square velocities of 2.40 and 3.55 × 10⁵ m/s. With one relaxation time, the current's spin polarisation is 3%, in favour of the majority spin.", "The remaining notes are on the crystal's structure and ground state.", "Another structure of this formula, one from Alexandria in space group C2/m too but with its atoms arranged differently, lies 30 meV per atom below the crystal.", "The magnetic order is undecided, since the lowest states are too close to rank with confidence. DFT often gives a metal weak moments that the real one lacks, so this one's may not be real."]}, "run_times": {"this_property": ["r²SCAN single point with band energies, 9 runs (10 atoms, 432 k-points, spin-polarised): from 44 s (bands at 112 k-points) to 93 s (bands at 320 k-points) on 16 vCPUs (AMD EPYC), summing to 11 min.", "BoltzTraP2, band interpolation and Boltzmann transport, 4 runs (10 atoms): from 4 s (12 bands, 248 irreducible k-points) to 25 s (13 bands, 1,876 irreducible k-points) on 4 vCPUs (AMD EPYC), summing to 41 s.", "Together these used 2.9 vCPU-hours."]}}